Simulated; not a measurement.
{"formula": "MoSCl3", "space_group": "C2/c", "property": "magnetic ordering temperature, exchange couplings and magnons", "method": {"name": "r²SCAN+U+rVV10 (U = 2.7 eV on Mo) fit to collinear orders' energies, with a classical Monte Carlo", "program": "The DFT code and UppASD 6.0.2", "known_error": "On oxides and fluorides with a U it was mostly too low, and came within a quarter of the measured ordering temperature for 7 of 9 in our first test but only 1 of 11 in a second, where it gave 0.1 to 2 times the measured one, and it was far too high for a ferromagnetic iodide."}, "notes": ["These values belong to the calculated collinear order, which may well not be the real one, and another order would have others.", "The couplings are from the energies of collinear orders, with the relaxed crystal held. 13 runs were made, in cells of up to 40 atoms. The k-meshes have 12 to 24 points.", "The Curie–Weiss temperature is much rougher than an ordering temperature, and can have the wrong sign where couplings compete.", "A coupling's neighbours are the number of such pairs that an atom of its first site has, on average.", "With the same couplings, quantum spins S would have mean-field and Curie–Weiss temperatures (S + 1)/S times as large as these classical ones.", "With a U the couplings and magnons may still be too strong. Classical spins order too low, which can hide that in the temperature.", "The remaining notes are on the crystal's structure and ground state.", "r²SCAN+U+rVV10 can choose the wrong magnetic order, or give one to a crystal that really has none."], "caution": "Some of these results are doubtful; see the notes after them.", "structure": {"cell": {"a": 16.476, "b": 6.356, "c": 12.328, "beta": 132.03}, "sites": [["Mo", "8f", 0.0362, 0.101, 0.393], ["S", "8f", 0.0775, 0.3745, 0.2926], ["Cl", "8f", 0.0589, 0.2226, 0.0242], ["Cl", "8f", 0.1275, 0.098, 0.8308], ["Cl", "8f", 0.1976, 0.2201, 0.6213]], "relaxed_in": "r²SCAN+U+rVV10 (U = 2.7 eV on Mo)", "starting_structure": "a measured one from the Crystallography Open Database"}, "values": {"neel_temperature_K": null, "mean_field_temperature_K": null, "curie_weiss_temperature_K": -1160, "model_keeps_the_order": null, "magnon_bandwidth_meV": null, "mean_spins_with_what_they_induce_μB": {"Mo": 2.0}, "chief_couplings": [{"pair": "Mo–Mo", "distance_Å": 2.87, "neighbours": 1, "spins": "opposed", "J_meV": -301.0}, {"pair": "Mo–Mo", "distance_Å": 3.77, "neighbours": 1, "spins": "parallel", "J_meV": 3.7}, {"pair": "Mo–Mo", "distance_Å": 5.94, "neighbours": 1, "spins": "half opposed", "J_meV": -1.5}]}, "ground_state": {"method": "r²SCAN+U+rVV10", "program": "dft", "energy_above_hull_meV_per_atom": 147, "magnetic_order": "antiferromagnetic"}, "notes_on_the_results": {"notes": ["They are fitted to E = −Σ J e·e over pairs of unit vectors, so a positive J favours parallel spins. There are 7 couplings, out to 6.4 Å, which take in those of longer bonds. Of the couplings, 4 are too small to tell from none, and taken as none. The fit misses the energies by 0.66 meV per spin, where those energies span 310 meV per spin.", "All of one atom's couplings add up to: Mo +305 meV. In such a sum each counts as positive where it favours this order. In the model, parallel spins lie 302 meV per spin above this order, with the structure held.", "Cooled in UppASD, the model ends in another collinear order, 0.72 meV per spin below this order. That gain is 0.5% of the cooled state's energy. In that state the Mo–Mo pairs at 5.94 Å that are parallel in this order have a mean cosine of −1.00. The gain is under twice what the fit misses its own energies by, so it doesn't show which state is really lower.", "In a classical Monte Carlo (UppASD) it is disordered even at a twenty-fifth of the 1180 K of mean field, so no ordering temperature or magnons are given. Its couplings of over a twentieth of the strongest join the spins only into small groups.", "The remaining notes are on the crystal's structure and ground state.", "A U works against bonds between atoms of Mo or W, and favours moments in their place. In this crystal, atoms of Mo or W have moments, and their polyhedra share edges or faces. Not all such neighbours really bond. But if these do, their moments, their couplings and the gap may be false, and a form with shorter bonds may be more stable.", "The gap in r²SCAN+U+rVV10 may be too narrow, but a U on Mo or W can also open a gap in a crystal that is really a metal."]}, "run_times": {"this_property": ["r²SCAN+U+rVV10 single point, 13 runs (spin-polarised): from 8 s (20 atoms, 24 k-points) to 39 s (40 atoms, 12 k-points) on 16 vCPUs, summing to 4.2 min.", "UppASD, classical Heisenberg Monte Carlo temperature scan with the model's ground state (8 spins and 12 couplings per cell, supercells of some thousands of spins): 16 s on 16 vCPUs (AMD EPYC).", "Together these used 71 vCPU-minutes."]}}